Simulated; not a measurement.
{"step": "Al(CH3)3* → Al(CH3)2* + CH3*", "covered_by": "dmap*, 3 in the cell, or 1.6 a nm²", "abbreviations": {"dmap": "1-dimethylamino-2-propoxide, C5H12NO"}, "face": "θ-CuAl₂(001)", "about": "Part of a network of reactions for the thermal atomic layer deposition of CuAl2 on itself. The slab was cut from the crystal at rev-vdW-DF2's lattice (a = 6.044, c = 4.870 Å), and is 7.1 Å thick, with its lowest 55% of atoms held and Al outermost. In rev-vdW-DF2 it had the lowest surface energy of 29 endings of 9 low-index faces that aren't polar, each in its smallest cell, at chemical potentials midway between those of the film's equilibria with its two neighbouring solids. In rev-vdW-DF2's tests of this slab with Cl, CO and an adatom, a finer k-mesh than the energies' moved an energy of adsorption by up to 0.07 eV (5.8%), a wider cell (where the site was the same) by 0.02 eV (1.8%), and more held layers by 0.10 eV (8.0%), where the percentages are of those energies' mean size. The film is taken to be this form of the crystal, though it may grow in another, or be amorphous.", "method": "Plane-wave PAW DFT in our DFT code. rev-vdW-DF2 made the structures and vibrations, from starts that learned potentials proposed, and r²SCAN+rVV10, optB88-vdW and RPBE are single points on those structures. optB88-vdW is close kin to rev-vdW-DF2, so their agreement shows little. RPBE has no dispersion, so it binds large fragments too weakly, to the slab and to each other. A star marks what is adsorbed. Energies are electronic, with no zero-point energy unless they say so. PET-MAD ran with D3 dispersion. The slab is Al80Cu30, with its lowest 60 atoms held, in a cell of 1.83 nm² by 27.5 Å, with a dipole correction. Its k-mesh is 2×2 shifted for structures and 3×3 for energies, which are extrapolated from a Gaussian smearing of 0.2 eV. Each energy had a search for lower electronic states. rev-vdW-DF2's also tested for a magnet, and the other methods have spin only where it found one. In a bond or a structure the slab's atoms are marked (s) and the layer's (l), and z is from the slab's highest atom under the layer alone. Atoms count as bonded within 1.22 times the sum of their covalent radii plus 0.1 Å, and hollows of different stacking aren't told apart. Wavenumbers are with the slab held still, so by the reduced mass the stretch of a bond to one of its atoms is too low, by up to about half where that atom is much the lighter. The layer is held still too, so the stretch of a heavy atom's bond to one of its light atoms can be several times too low. The layer's copies are spectators, and whatever the equation names is added to them. Every structure has that same count, which stay whole on the slab but are arranged anew, and its energy is taken against the layer alone, as its own search arranged it, which needn't be the lowest way. What is added can squeeze the spectators into the rest of a small cell, which can cost more than on a wide face at this coverage. Only a metal atom that is added, bare or in a complex, may bond to spectators, and not if one of its ligands is their like. Any other bond to one counts as another species, and so as another step. Whether such a layer would form, or last at a process's temperature, isn't tested here. Each reactant and product is at its lowest found, in a cell of its own with the whole layer. But Al(CH3)3* was sought by landing the free molecule, so a lower form may lie behind a barrier. A path may pass through such a form, and the values still count from the given one.", "the_layer_alone_in_rev-vdW-DF2": {"copies_by_their_bonds": {"N to 1 Al; O to 2 Al": 3}}, "search": "The learned potential PET-MAD began 18 scans and 40 guesses with the bonds half made, tried tops in 80 further arrangements of the spectators, and refined the lowest. DFT tried 3 of its lowest paths, and a lower one may exist. Moves between sites, of the spectators too, are taken to be faster than the step.", "known_errors": ["Against 15 barriers of small molecules on Ru, Rh, Ir and NiAl, derived from measurements (three are those of functionals that match molecular beams, one of them RPBE), the mean absolute error was 0.41 eV (46% of the mean size) in rev-vdW-DF2, 0.50 (55%) in r²SCAN+rVV10, 0.35 (39%) in optB88-vdW and 0.16 (18%) in RPBE. On average rev-vdW-DF2 put the 7 from the gas 0.56 eV (77%) too low, the 5 splittings on the surface 0.29 eV (31%) too low and the 3 recombinations 0.28 eV (22%) too high. In rev-vdW-DF2, 29 differences between them of over 0.2 eV (0.87 on average) were 58% off, and 86% had the right sign. So rev-vdW-DF2 missed our pass mark (0.2 eV and 25%, with differences under 50% off and 85% right in sign). RPBE met it. Trends between faces are barely tested. No measured case had a halogen, a precursor or a large ligand, or was on Mo or a silicide.", "In all 26 whole reactions that were checked against tabulated enthalpies (of metal halides, carbonyls and RuO₄), all four methods put the way from the gaseous precursor to the film too far uphill, by a mean 1.6 to 1.9 eV a molecule (47% to 57% of the mean size). Their spread doesn't show this error, and how it's shared among the steps is unknown.", "That check is of clean faces. Among spectators only two values were checked, water's binding among O on Ru and CO's barrier to burning among O on Rh (with 0.44 of a layer, against the measured 0.5), and the mean absolute error was 0.18 eV (20% of the mean size) in rev-vdW-DF2, 0.33 (37%) in r²SCAN+rVV10, 0.18 (21%) in optB88-vdW and 0.27 (30%) in RPBE. These are too few for a pass.", "A lower arrangement may exist. A fragment that is no step's reactant has seldom had such a start.", "Of 161 random states and tops on covered faces, a search twice as long from another seed found one lower by over 0.1 eV for 29 (18%), by 1.12 eV at most, and only a higher one for 25. It found one for 1 of the 2 that had none.", "In 14 random cases with no spin in the narrower cells, VASP's r²SCAN+rVV10 gave the saddles' heights over their two ends within 0.008 eV of this program's on average (1.0% of their mean size), and 0.04 eV at worst."], "outcome": "The top is a saddle that was converged on DFT's forces, with a negative curvature along its mode. DFT relaxations from its two sides gave the structures before and after it. Those could stop at 0.05 eV/Å, so either may be a shelf and no true minimum.", "top_above_the_reactants_eV": {"covered": {"rev-vdW-DF2": 0.27, "r²SCAN+rVV10": 0.15, "optB88-vdW": 0.41, "RPBE": -0.04, "range": "0.45 eV, 207% of their mean size (0.26 eV without RPBE)"}, "clean": {"rev-vdW-DF2": 0.16, "r²SCAN+rVV10": 0.1, "optB88-vdW": 0.23, "RPBE": 0.29}}, "top_above_the_free_molecule_eV": {"covered": {"rev-vdW-DF2": -0.63, "r²SCAN+rVV10": -0.77, "optB88-vdW": -0.72, "RPBE": 0.23, "range": "1.00 eV, 170% of their mean size (0.14 eV without RPBE)", "signs": "differ, but only by RPBE's"}, "clean": {"rev-vdW-DF2": -0.82, "r²SCAN+rVV10": -1.03, "optB88-vdW": -0.8, "RPBE": 0.08}}, "rise_of_the_top_from_the_clean_face_eV": {"rev-vdW-DF2": 0.19, "r²SCAN+rVV10": 0.27, "optB88-vdW": 0.07, "RPBE": 0.15, "range": "0.20 eV, 118% of their mean size (0.20 eV without RPBE)", "signs": "agree"}, "entrance": "PET-MAD pressed the molecule through the layer onto the slab and lifted it off in several ways, and DFT relaxed only the highest point of the lowest one or two, with the height of its centre held and springs that keep its bonds from stretching far, which can raise it. A point whose layer then moved by over 0.8 Å is passed over, so the easiest way in may be lower. It lay 6.3 Å from the slab, and at -0.11 eV against the free molecule in rev-vdW-DF2. So no clear barrier over the gas was seen, but the potential may hide one further in.", "rates": {"about": "By transition-state theory, at kT/h over the highest in free energy of the top and the two sides, with no tunnelling, diffusion or count of equivalent paths. Where two fragments meet, a constant is per site, and is to be multiplied by both coverages. The adsorbate's atoms vibrate harmonically on a rigid slab, with imaginary modes and those under 50 cm⁻¹ raised to that, which understates the entropy of what is loosely bound. They leave out the layer's own vibrations and the entropy of its arrangements. The products apart have no energy here, so no rise to them is counted.", "°C": [200, 300, 400], "forward": {"rev-vdW-DF2_zero_point_change_to_the_top_eV": -0.02, "rev-vdW-DF2_prefactor_over_the_top_at_300_°C_per_s": "4.2e+12", "log10_rate_constant_per_s": {"rev-vdW-DF2": [10.0, 10.4, 10.8], "r²SCAN+rVV10": [11.2, 11.5, 11.7], "optB88-vdW": [8.5, 9.2, 9.7], "RPBE": [13.0, 13.1, 13.1], "range": [4.5, 3.9, 3.4], "range_without_RPBE": [2.7, 2.3, 2.0]}}, "from_the_gas": {"about": "Of an ideal gas that is trapped at every collision, and then either leaves or takes this step, on 15 sites a nm². It assumes a free way to where the path begins, which may be a ready hole in the layer, so the real chance may be orders of magnitude lower.", "collisions_per_site_and_s_at_10_Pa": [9500.0, 8600.0, 8000.0], "log10_chance_per_collision_if_the_way_in_is_free": {"rev-vdW-DF2": [-0.1, -0.4, -0.9], "r²SCAN+rVV10": [0.0, 0.0, -0.2], "optB88-vdW": [0.0, -0.1, -0.4], "RPBE": [-8.6, -7.8, -7.3], "range": [8.6, 7.8, 7.1], "range_without_RPBE": [0.1, 0.4, 0.7]}}}, "in_rev-vdW-DF2": {"apart": {"Al(CH3)3*": "Al to 1 Al"}, "along_the_path": {"before": {"eV_against_the_top_on_the_structures_mesh": -0.02, "parting_Al1–C10_Å": 2.22, "bonded": "Al to 4 Al and 1 Cu; C to 1 Al"}, "top": {"eV_against_the_top_on_the_structures_mesh": 0.0, "parting_Al1–C10_Å": 2.49, "bonded": "Al to 4 Al and 1 Cu; C to 1 Al"}, "after": {"eV_against_the_top_on_the_structures_mesh": -0.07, "parting_Al1–C10_Å": 3.2, "bonded": "Al to 4 Al and 1 Cu; C to 1 Al"}}, "at_the_top": {"bonds_to_the_slab_Å": {"Al1–Cu(s)": [2.6], "Al1–Al(s)": [2.8, 2.94, 2.99, 3.04], "C10–Al(s)": [2.11]}, "own_bonds_Å": {"Al1–C2": 2.02, "Al1–C6": 2.02, "Al1–C10": 2.49}, "bader_charge_e": -0.44, "bader_charges_e": {"Al1": 1.91, "C2": -0.67, "C6": -0.69, "C10": -0.79}, "work_function_eV": {"the_layer_alone": 2.04, "with_it": 2.5}, "wavenumbers_cm-1": "67i 53 83 95 115 131 134 146 170 208 217 252 380 527 543 553 600 614 642 658 699 1135 1146 1155 1378 1381 1383 1390 1394 1400 2884 2893 2905 2956 2964 2970 2977 2987 3017", "to_the_nearest_spectators_Å": ["H11–H(l) 2.09", "H4–H(l) 2.30", "H5–H(l) 3.09"], "structure_Å": "Al1 0.00 0.00 1.34; C2 0.38 1.64 2.45; H3 1.14 1.42 3.22; H4 0.69 2.56 1.92; H5 -0.57 1.88 2.97; C6 -1.07 -1.23 2.53; H7 -0.67 -1.10 3.55; H8 -2.13 -0.93 2.54; H9 -1.04 -2.31 2.29; C10 2.17 -1.06 1.96; H11 2.97 -1.83 1.94; H12 2.64 -0.11 2.28; H13 1.47 -1.41 2.74; Cu(s) 0.03 -0.10 -1.25; Al(s) -1.91 1.34 -0.43; Al(s) 1.55 1.77 -0.51; Al(s) -1.43 -1.97 -0.48; Al(s) 1.95 -1.39 -0.11; H(l) 4.45 -3.12 2.63; H(l) 2.42 3.99 2.44; H(l) -3.15 3.43 2.26"}}, "notes": ["Some of the clean face's values are from a cell of another width.", "Where a top lies below the reactants or the products, the barrier is only the rise to the higher of those.", "In RPBE the reactant lies above the free molecule at this structure, so barriers and rates from that state mean little there."], "run_times": ["a search for a fragment's layers with the learned potential PET-MAD (300 atoms): 11,188 s on 16 vCPUs (AMD EPYC).", "anneals by molecular dynamics, and relaxations with a learned potential, and not DFT (167 atoms): 135 s on one shared H100.", "relaxations with a learned potential, and not DFT (167 atoms): 2 s on one shared H100.", "rev-vdW-DF2 relaxation of a slab in our DFT code, 5 runs (167 atoms): 249 to 330 s each on 16 vCPUs (AMD EPYC).", "rev-vdW-DF2 single point on a slab in our DFT code, with a search for lower electronic states, 3 runs (167 to 180 atoms): 53 to 410 s each on 16 vCPUs (AMD EPYC, Intel Xeon).", "a search for a fragment's poses with the learned potential PET-MAD (123 atoms): 1,104 s on 16 vCPUs (AMD EPYC).", "a search for a step's saddles with the learned potential PET-MAD, 2 runs (123 to 180 atoms): 968 to 2,287 s each on 16 vCPUs (AMD EPYC).", "a search for a fragment's poses among spectators with the learned potential PET-MAD (180 atoms): 3,329 s on 16 vCPUs (Intel Xeon).", "rev-vdW-DF2 search for a saddle and its ends in our DFT code, with the learned potential PET-MAD choosing the steps (180 atoms): 1,681 s on 16 vCPUs (AMD EPYC).", "r²SCAN+rVV10 single point on a slab in our DFT code, with a search for lower electronic states, 2 runs (167 to 180 atoms): 332 to 473 s each on 16 vCPUs (AMD EPYC, Intel Xeon).", "optB88-vdW single point on a slab in our DFT code, with a search for lower electronic states, 2 runs (167 to 180 atoms): 127 to 293 s each on 16 vCPUs (AMD EPYC, Intel Xeon).", "RPBE single point on a slab in our DFT code, with a search for lower electronic states, 2 runs (167 to 180 atoms): 90 to 268 s each on 16 vCPUs (AMD EPYC, Intel Xeon).", "rev-vdW-DF2 force constants of an adsorbate by finite differences in our DFT code, 3 runs (180 atoms): 835 to 3,705 s each on 16 vCPUs (AMD EPYC, Intel Xeon)."]}